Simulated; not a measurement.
{"formula": "ZrTi2Te4", "space_group": "C2/m", "property": "band gap", "method": {"name": "HSE06, without phonons or spin–orbit coupling", "program": "dft", "known_error": "In our tests HSE06 left no gap in two magnets that are measured to have one of about 1 eV or more."}, "notes": ["The calculation keeps the crystal's symmetry, so it could miss a gap that needs orbitals or charges to order, or atoms to pair.", "The remaining notes are on the crystal's structure and ground state.", "r²SCAN+rVV10 can give a metal moments that are too large, or that the real one lacks, and can choose the wrong order."], "values": {"band_gap_eV": 0.0, "sizes_of_the_largest_moments_within_atomic_spheres_μB": {"Ti": 0.88, "Zr": 0.33}}, "structure": {"cell": {"a": 14.716, "b": 3.922, "c": 7.135, "beta": 119}, "sites": [["Zr", "2a", 0, 0, 0], ["Ti", "4i", 0.2458, 0, 0.2934], ["Te", "4i", 0.1136, 0, 0.4624], ["Te", "4i", 0.3611, 0, 0.0367]], "relaxed_in": "r²SCAN+rVV10", "starting_structure": "a calculated one from the Alexandria database"}, "ground_state": {"method": "r²SCAN+rVV10", "program": "dft", "energy_above_hull_meV_per_atom": 21, "band_gap_eV": 0.0, "band_gap_with_spin_orbit_eV": 0.0, "magnetic_order": "ferromagnetic"}, "notes_on_the_results": {"notes": ["Neither spin has a gap at the Fermi level in HSE06."]}, "run_times": {"this_property": ["HSE06 single point with band energies (7 atoms, 108 k-points, bands at 11 k-points, spin-polarised): 81 s on 16 vCPUs (AMD EPYC).", "PBEsol+U single point, 4 runs (7 atoms, 16 k-points, spin-polarised): 7 to 15 s each on 4 vCPUs (Intel Xeon), summing to 43 s.", "PBEsol+U search for the lowest filling of the orbitals (7 atoms, 16 k-points, spin-polarised, light settings): 94 s on 4 vCPUs (Intel Xeon).", "HSE06 single point (7 atoms, 108 k-points, spin-polarised): 1.8 min on 16 vCPUs (AMD EPYC).", "Together these used 59 vCPU-minutes."]}}